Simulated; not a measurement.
{"formula": "RbBa2ReN4", "space_group": "Pmn2_1", "property": "refractive index and optical absorption", "method": {"name": "r²SCAN by independent particles, moved to HSE06's gap, without excitons, local fields, phonons or spin–orbit coupling", "program": "dft", "known_error": "In our tests on 54 crystals with direct gaps over 1.2 eV, it missed the refractive index measured below the gap by 3% on average, while Abbe numbers were about a quarter too high, and absorption near the edge was often only half the measured."}, "notes": ["If p, d or f levels of Re form a band edge, spin–orbit coupling mixes them, which can brighten a weak or forbidden transition, though not one that parity forbids, and can shrink the spread between polarisations.", "The onsets share the error of HSE06's gap. In our tests on 150 semiconductors to which it gave 1 to 4 eV, HSE06 missed the measured gap by 0.3 eV on average, and was up to about 1 eV too narrow in ionic ones.", "Coordinates of k are in the reciprocal axes of the conventional cell.", "The remaining notes are on the crystal's structure and ground state.", "The gap in r²SCAN is typically 20 to 30% too narrow, by our tests."], "structure": {"cell": {"a": 8.667, "b": 6.253, "c": 6.047}, "sites": [["Rb", "2a", 0, 0.1649, 0], ["Ba", "4b", 0.2425, 0.7054, -0.004], ["Re", "2a", 0, 0.7291, 0.5247], ["N", "2a", 0, 0.523, 0.7361], ["N", "2a", 0, 0.5897, 0.2568], ["N", "4b", 0.1742, 0.8837, 0.5662]], "relaxed_in": "r²SCAN", "starting_structure": "a calculated one from the Alexandria database"}, "values": {"refractive_index_at_long_wavelengths": 2.25, "electronic_permittivity": 5.08, "refractive_index_at_589_nm": 2.36, "refractive_index_at_589_nm_by_polarisation": {"along a": 2.39, "along b": 2.35, "along c": 2.36}, "birefringence_at_long_wavelengths": 0.033, "birefringence_at_589_nm": 0.04, "abbe_number": 15, "onset_of_direct_absorption_at_1_per_μm_eV": 3.38, "onset_above_band_gap_eV": 0.21, "onset_of_direct_absorption_at_10_per_μm_eV": 3.98, "direct_absorption_at_589_nm_per_μm": 0, "efficiency_of_an_ideal_solar_cell_0.5_μm_thick_by_direct_absorption_percent": 1.9}, "ground_state": {"method": "r²SCAN", "program": "dft", "energy_above_hull_meV_per_atom": 24, "magnetic_order": "none"}, "notes_on_the_results": {"notes": ["Every transition is moved up by 0.67 eV, which makes the least direct gap 3.18 eV, as in HSE06. That is also its band gap, to within 0.02 eV.", "The transition across r²SCAN's least direct gap, at a point near k = (0, 0.08, 0), is weak: its Kane energy 2|p|²/m is 0.04 eV, as a mean over polarisations (0.11 along a, 0.00 along b and 0.00 along c). The first transition at that point whose mean Kane energy is 1 eV or more lies 0.42 eV higher.", "Some polarisation reaches 1 per μm at 3.27 eV, and at 3.88 eV all of them do, a spread of 0.61 eV. By axis, it is first reached at 3.27 eV along a, 3.88 eV along b and 3.45 eV along c.", "Up to 10 eV, the mean ε₂, smoothed by 0.1 eV, has peaks of 6.5 at 4.5 eV, 5.5 at 5.5 eV and 6.7 at 7.6 eV.", "Sunlight (AM1.5G) offers 1.1 mA/cm² above the band gap of 3.17 eV, of which a film 500 nm thick on a mirror, with no reflection at its front, absorbs 0.7. With only the radiative loss of a perfect absorber with that gap, a film's efficiency would be 1.9%.", "The remaining notes are on the crystal's structure and ground state.", "The crystal lies 24 meV per atom above another structure of this formula, one built by analogy with a form of LiBa₂ReN₄, in space group P2_1."]}, "run_times": {"this_property": ["HSE06 single point with band energies (16 atoms, 36 k-points, bands at 8 k-points): 36 s on 16 vCPUs (Intel Xeon).", "r²SCAN single point with independent-particle optics (16 atoms, 72 k-points, 36-point k-mesh for the optics, 157 bands, k·p interpolation between the k-points): 2.1 min on 4 vCPUs (Intel Xeon).", "r²SCAN single point with independent-particle optics (16 atoms, 72 k-points, 1 k-point for the optics, 60 empty bands): 75 s on 4 vCPUs (Intel Xeon).", "Together these used 23 vCPU-minutes."]}}